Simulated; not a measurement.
{"formula": "Na2SnCl6", "space_group": "P2_1/c", "property": "Bader charges", "method": {"name": "r²SCAN+rVV10, with Bader's analysis of the density", "program": "our DFT code", "known_error": "In our tests on over 100 crystals, our DFT code's and VASP's mean charges of an element differed by 0.01 e in the median, and by about 0.3 e at most, in perchlorates, where our DFT code's match a calculation with all the electrons."}, "notes": ["A Bader charge is not an oxidation state: in a salt it's usually smaller, and in an alloy it also counts how the atoms share the space.", "Our own script averages the atoms' charges, and gives any maximum of the density on a bond between two like atoms of a non-metal or metalloid to those atoms.", "The values leave out spin–orbit coupling.", "The remaining notes are on the crystal's structure and ground state.", "The gap of a halide in r²SCAN+rVV10 is typically 25 to 35% too narrow, by our tests."], "caution": "The crystal's structure or ground state is in some doubt; see the notes after the results.", "values": {"mean_charges_e": {"Na": 0.9, "Sn": 2.14, "Cl": -0.65}, "mean_basin_volumes_Å3": {"Na": 9.6, "Sn": 12.3, "Cl": 30.9}}, "structure": {"cell": {"a": 6.534, "b": 6.911, "c": 11.332, "beta": 121.98}, "sites": [["Na", "4e", 0.3068, 0.0926, 0.7664], ["Sn", "2a", 0, 0, 0], ["Cl", "4e", 0.1047, 0.0393, 0.24], ["Cl", "4e", 0.2381, 0.702, 0.0637], ["Cl", "4e", 0.3594, 0.1886, 0.0571]], "relaxed_in": "r²SCAN+rVV10", "starting_structure": "a calculated one from the Open Quantum Materials Database"}, "ground_state": {"method": "r²SCAN+rVV10", "program": "our DFT code", "energy_above_hull_meV_per_atom": 0, "magnetic_order": "none"}, "notes_on_the_results": {"notes": ["The remaining notes are on the crystal's structure and ground state.", "Learned potentials relaxed some other structures of this formula and put them higher, and DFT didn't calculate them, so one may still be lower."]}, "run_times": {"this_property": ["Our DFT code, r²SCAN+rVV10 single point with Bader charges (18 atoms, 96 k-points): 20 s on 16 vCPUs (Intel Xeon)."]}}